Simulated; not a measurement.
{"formula": "Th6CCl15", "space_group": "Im-3m", "property": "electric field gradients and quadrupole couplings", "method": {"name": "r²SCAN+rVV10", "program": "dft", "known_error": "In our tests on 74 crystals, none a known magnet or with a U, 83 quadrupole couplings lay typically 10% from the measured ones, but small ones can be far off, and in four salts with nearly degenerate d orbitals Fe's Mössbauer splittings were mostly 1.6 to 3 times too large."}, "notes": ["The gradients are for atoms at rest. Vzz is the tensor's principal value of largest size. A coupling is the size of eQVzz/h, for the isotope's tabulated quadrupole moment Q (Stone, IAEA, INDC(NDS)-0833, 2021). A site's number counts its element's sites in the structure's order.", "Spin–orbit coupling is left out, which can move the gradients at and beside Th. In our tests it moved some heavy elements' by next to nothing, and Bi's in Bi₂Se₃ by over half.", "We haven't compared a gradient at Th with measurement, so the known error doesn't cover it.", "The gradients are those of the magnetic state, whose order, uneven filling of the orbitals or slight distortion can give a site a gradient or an asymmetry that the structure's symmetry forbids. Where it makes a site's atoms differ, the largest is given. An NQR line leaves out the hyperfine field of that order, which would split it.", "The remaining notes are on the crystal's structure and ground state.", "Without a U, r²SCAN+rVV10 can turn an insulating oxide or halide with moments into a metal.", "r²SCAN+rVV10 can give a metal moments that are too large, or that the real one lacks, and can choose the wrong order."], "caution": "Some of these results are doubtful; see the notes after them.", "values": {"sites": {"Th": {"Vzz_1e21_V_per_m2": -9.88, "asymmetry": 0.0, "isotope": "229Th", "quadrupole_coupling_size_MHz": 743, "highest_NQR_line_MHz": 223}, "C": {"Vzz_1e21_V_per_m2": 0.0}, "Cl1": {"Vzz_1e21_V_per_m2": 6.71, "asymmetry": 0.0, "Vzz_axis": "along ⟨100⟩ (towards a neighbouring Th)", "isotope": "35Cl", "quadrupole_coupling_size_MHz": 13.3, "highest_NQR_line_MHz": 6.63}, "Cl2": {"Vzz_1e21_V_per_m2": -2.54, "asymmetry": 0.33, "Vzz_axis": "along ⟨100⟩", "isotope": "35Cl", "quadrupole_coupling_size_MHz": 5.01, "highest_NQR_line_MHz": 2.55}}}, "structure": {"cell": {"a": 10.837}, "sites": [["Th", "12e", 0.2414, 0, 0], ["C", "2a", 0, 0, 0], ["Cl", "6b", 0, 0.5, 0.5], ["Cl", "24h", 0, 0.255, 0.255]], "relaxed_in": "r²SCAN+rVV10", "starting_structure": "a calculated one from the Alexandria database"}, "ground_state": {"method": "r²SCAN+rVV10", "program": "dft", "energy_above_hull_meV_per_atom": 49, "magnetic_order": "ferromagnetic", "kind_of_order_is_decided_in_this_method": false}, "notes_on_the_results": {"notes": ["By Löwdin's projections, Cl1's p orbital along the axis of Vzz holds 1.69 electrons, and the two across it 1.86 each on average; Cl2's p orbital along the axis of Vzz holds 1.83 electrons, and the two across it 1.75 each on average. These counts move charge from anions to cations, so they compare only between sites with like neighbours, and to about 0.03 electron. In our tests an imbalance of under 0.2 electron followed the gradient poorly.", "At Th, a coarser mesh of k-points may change the gradient by up to a quarter, or by 0.04 × 10²¹ V/m² where it is small.", "The remaining notes are on the crystal's structure and ground state.", "The magnetic order is undecided, since a rougher run with opposed spins, which are slight within the atomic spheres, ended near or below parallel spins and wasn't followed up.", "The ground state's Fermi level lies less than 0.1 eV below a gap of about 0.5 eV, with 1 hole between them for every 22 atoms.", "Spin–orbit coupling takes the ground state's density of states at the Fermi level from 0.53 to 0.23 per eV per atom. So large a change may come from a sharp peak, and is then unreliable."]}, "run_times": {"this_property": ["r²SCAN+rVV10 single point with electric field gradients, 2 runs (22 atoms, spin-polarised): 35 s (6×6×6 k-mesh) and 50 s (7×7×7 k-mesh) on 16 vCPUs.", "r²SCAN+rVV10 single point (22 atoms, 6×6×6 k-mesh, spin-polarised): 73 s on 16 vCPUs (Intel Xeon).", "Together these used 42 vCPU-minutes."]}}